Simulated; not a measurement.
{"formula": "Zr2Fe3Si", "space_group": "P6_3/mmc", "property": "dilute substitutional solute", "of": {"solute": "Sr"}, "method": {"name": "r²SCAN supercell, relaxed in a fixed cell and corrected for its strain", "program": "dft", "known_error": "In pure non-magnetic metals, plain r²SCAN missed 22 measured heats of solution by 0.13 eV on average and up to 0.5, 32 changes of volume by 0.6 Å³ and up to 3.8, with transition metals' the worst, and 18 bindings with a vacancy by 0.07 eV and up to 0.2, and all three heats at saturation were 0.3 to 0.7 eV too high; no compound was checked; no magnet was checked in this functional."}, "notes": ["The remaining notes are on the crystal's structure and ground state.", "r²SCAN can give a metal moments that are too large, or that the real one lacks, and can choose the wrong order."], "values": {"replaces": "Zr", "heat_of_solution_from_its_element_eV": 3.09, "chemical_potential_of_the_replaced_atom_for_that_heat_from_its_element_eV": -0.58, "heat_of_solution_at_saturation_eV": 3.09, "change_of_volume_Å3_per_solute_atom": 8.4, "solute_moment_μB": -0.2}, "structure": {"cell": {"a": 4.982, "c": 8.166}, "sites": [["Zr", "4f", "1/3", "2/3", 0.0631], ["Fe", "6h", 0.8307, 0.6614, 0.25], ["Si", "2a", 0, 0, 0]], "relaxed_in": "r²SCAN", "starting_structure": "a calculated one from the Materials Project"}, "ground_state": {"method": "r²SCAN", "program": "dft", "energy_above_hull_meV_per_atom": 0, "magnetic_order": "ferrimagnetic"}, "notes_on_the_results": {"notes": ["One atom of Sr took the place of one of Zr or Si or Fe in a ferrimagnetic supercell of 48 atoms that repeats every 9.6 Å, and the atoms were relaxed in the fixed cell. Each of three unlike sites was calculated.", "Its heat of solution on Zr is 3.09 eV, counted from fcc Sr (space group Fm-3m, ferromagnetic in r²SCAN, unlike the real metal; the moments lower that metal by about 8 meV per Sr atom). That is for the growth of the host that favours the solute most, with a chemical potential, counted from the element at 0 K, of −0.58 eV for Zr, in equilibrium with solid ZrFeSi from the Materials Project and solid ZrFe₅ (structure by analogy). The heat would be 5.64 eV on Si and 6.00 eV on Fe, in the growth that favours each. So those differences needn't be site preferences. The Sr prefers the site of Zr to that of Si by 2.64 eV where the host is grown poorest in Zr, and the site of Zr to that of Si by 2.45 eV where it is poorest in Si or Fe. None of the compounds of Sr that were calculated would form first in that growth, so the heat at saturation is the same. The higher the heat at saturation, the less dissolves.", "With the Sr on Zr, relaxing moves the nearest atoms: 9 Fe by 0.06 Å outwards; 3 Si by 0.07 Å outwards; 4 Zr by under 0.01 Å. The Sr stays on the site, and as nearest neighbours has 9 Fe at 2.98 Å, 3 Si at 3.00 Å and 4 Zr at 3.02 to 3.07 Å. By the cell's stress and the host's bulk modulus, each atom of Sr would swell the crystal by 8.4 Å³, or 58% of a mean atom's volume. For the fixed cell's strain, 0.03 eV has been taken off its energy there. The Sr has a moment of 0.20 μB, against the host's. It leaves the crystal's net moment as it is.", "On Si the Sr would change the volume by +18.5 Å³, has next to no moment, and has 6 Fe at 2.64 Å and 6 Zr at 3.04 Å. On Fe it would change the volume by +20.2 Å³, has next to no moment, and has 4 Fe at 2.50 to 2.74 Å, 2 Si at 2.79 Å and 6 Zr at 3.00 to 3.03 Å.", "No site between the atoms was calculated. Each cell was relaxed again after the Sr had been pushed 0.3 Å off its place, so that no symmetry could hold it. That gained no more than 0.02 eV. A lower form may still have been missed. Zero-point motion and the entropy of vibrations are left out."]}, "run_times": {"this_property": ["Choice of a supercell: 3 s on 16 vCPUs (AMD EPYC).", "r²SCAN single point (12 atoms, 864 k-points, spin-polarised): 66 s on 4 vCPUs (AMD EPYC 9R45).", "r²SCAN single point, 5 runs (spin-polarised): from 27 s (12 atoms, 864 k-points) to 4.5 min (48 atoms, 6×6×6 k-mesh) on 16 vCPUs (AMD EPYC), summing to 13 min.", "r²SCAN relaxation in a fixed cell, 9 runs (48 atoms, 3×3×3 k-mesh, spin-polarised): from 46 s (4 steps) to 2.7 min (6 steps) on 16 vCPUs (AMD EPYC), summing to 15 min.", "Together these used 7.4 vCPU-hours.", "Its runs, timed or not, include those on the perfect crystal, but not any shared ones behind its elements' energies and its competing phases."]}}